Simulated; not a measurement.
{"material": "amorphous Ta₀.₉Zr₀.₁O₂.₄₅ on GaN", "family": "amorphous insulators on GaN and silicon carbide", "design": {"channel": "GaN", "host": "Ta", "guest": "Zr", "share": 0.1, "nitrogen": 0}, "what": "band alignment of amorphous Ta₀.₉Zr₀.₁O₂.₄₅ on GaN(0001)", "method": "The line-up is the mean of 10 stacks in r²SCAN, and the insulator's edges are the median of 6 vibrating cells in dielectric-dependent PBE0. All were quenched with the learned potential PET-MAD. The channel's edges are HSE06's, with spin–orbit coupling. The code is our DFT code, but for the channel's lattice and spin–orbit shift and the permittivity, which are VASP's. The interfaces are abrupt, with no interlayer. A stack has a gap if r²SCAN gives it over 0.3 eV at its one k-point. The others are averaged in, and the barriers are unsound if they are the majority. The optical permittivity is from r²SCAN in VASP.", "check_against_measurements": {"summary": "Barriers for holes were compared with 18 photoemission values from three groups, mostly of simple oxides on GaN. A change of insulator within one group's values was 0.63 eV off, against 1.03 eV for predicting no change, but among the metal oxides alone it was hardly better than predicting no change. Barriers for electrons failed the same check (1.6 eV off, no better than no change), and oxynitrides, the interface's own dipole and the other properties are unchecked.", "properties": {"barrier for holes": {"bar": "missed, with an error in a change of 0.63 eV, where 0.5 was allowed and predicting no change gives 1.03", "least_change_taken_as_resolved": "0.65 eV"}}, "failed": {"barrier for electrons": "an error in a change of 1.63 eV, against a bar of 0.50 and 1.60 for predicting no change"}}, "known_limit": "Against 12 measured cases on GaN and SiC, ten of this method's conduction edges were within about 0.8 eV, as often high as low. MgO's was about 3 eV too low, and that of an oxide of Al and Ti 1.5 eV too high. So a change in the barrier for electrons between insulators was no better than predicting none.", "caveats": ["By our own rule, a cell is partly crystallised if its cations' strongest Bragg peak is over half a perfect crystal's. Glassy ones have 0.15 to 0.4 of it, and some lie between.", "The hybrid's gaps of these glasses can miss those of real films by about 2 eV either way. Silica's is 9.9 eV against a measured 8.9 (Afanas'ev and Stesmans, 2000), and MgO's barriers on GaN are 2.3 eV for holes and 0.1 for electrons, against a measured 1.2 and 2.8 (Supardan and colleagues, 2019)."], "against_photoemission": "This very pair wasn't compared. In the check's Ta₂O₅ on GaN, the insulator's conduction edge over the channel's valence edge is 0.78 eV above one group's measured value, and the barrier for holes is 0.44 eV above one group's measured value. This design may miss by another amount.", "percent_of_stacks_with_a_gap": 100.0, "channel_gap_ev": 3.154, "values": {"electron_barrier_ev": 1.199, "hole_barrier_ev": 1.271, "insulator_gap_ev": 5.624, "density_g_cm3": 6.536, "optical_permittivity": 3.876}, "standard_errors_of_sampling": {"electron_barrier_ev": 0.087, "hole_barrier_ev": 0.083, "insulator_gap_ev": 0.084, "density_g_cm3": 0.036, "optical_permittivity": 0.032}, "partly_crystallised_but_counted_with_the_rest": {"stacks": "0 of 10", "cells_of_the_glass": "0 of 6"}, "definitions": "The barrier for holes is the channel's valence edge less the insulator's, and that for electrons is the insulator's conduction edge less the channel's. By our own rule, the glass's valence edge passes over one filled level for every 20 anions, which in oxides usually puts it 0.2 to 0.7 eV under the highest, and with nitrogen can put it further. Its conduction edge passes over up to as many empty levels that are spread over fewer than ten atoms.", "run_times": ["r²SCAN and HSE06 on the channel's crystal in our DFT code (4 atoms): 11 s on 16 vCPUs (Intel Xeon).", "melt, quench and vibrations of the glass with PET-MAD, 6 runs (100 atoms): 765 to 1,054 s each on 4 vCPUs (Intel Xeon).", "r²SCAN relaxation of the glass in our DFT code, 6 runs (100 atoms): 142 to 385 s each on 16 vCPUs (AMD EPYC, Intel Xeon).", "levels of the glass in our DFT code, once with HSE06 and twice with dielectric-dependent PBE0, 6 runs (100 atoms): 244 to 753 s each on 16 vCPUs (AMD EPYC, Intel Xeon).", "melt and quench of the insulator on the channel with PET-MAD, 10 runs (277 atoms): 1,345 to 6,900 s each on 16 vCPUs (AMD EPYC).", "r²SCAN relaxation of the stack in our DFT code, 10 runs (367 atoms): 355 to 1,098 s each on 16 vCPUs (AMD EPYC, Intel Xeon)."]}